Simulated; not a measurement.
{"formula": "Ca2MnSbO6", "space_group": "P2_1/m", "property": "effective masses", "method": {"name": "r²SCAN+U without spin–orbit coupling or phonons, as the bare bands' conductivity masses, averaged over each edge's carriers at 300 K", "program": "The DFT code and BoltzTraP2 26.3.1"}, "notes": ["A carrier's mass is the harmonic mean over directions.", "The distance to the next band is the least at one k-point, among the states within 0.1 eV of the edge.", "The moments are held in their order, which a real crystal may have lost at 300 K. Another order, even of nearly the same energy, can halve or double a heavy mass.", "Values are capped at 50 mₑ. A heavier mass is only rough, and the interpolation's noise can make it far too light.", "These masses can depend strongly on the U, and with the same U two codes differed by a quarter in one of our tests. Real carriers in such a crystal may hop as small polarons, which are left out.", "The remaining notes are on the crystal's structure and ground state.", "A real form can lie above another if it is made at high pressure or temperature. DFT can also misrank two forms, as r²SCAN puts rutile above anatase, and hcp Co above bcc.", "In our tests on oxides, the gap in r²SCAN with a U missed measured ones by 0.5 eV on average, and was about as often too wide as too narrow.", "r²SCAN+U can choose the wrong magnetic order, or give one to a crystal that really has none."], "caution": "Some of these results are doubtful; see the notes after them.", "structure": {"cell": {"a": 5.525, "b": 7.615, "c": 5.613, "beta": 93.94}, "sites": [["Ca", "2e", 0.0206, 0.25, 0.56], ["Ca", "2e", 0.5078, 0.25, 0.0389], ["Mn", "2a", 0, 0, 0], ["Sb", "2d", 0.5, 0, 0.5], ["O", "2e", 0.6018, 0.25, 0.4626], ["O", "2e", 0.9193, 0.25, 0.9653], ["O", "4f", 0.198, 0.0474, 0.2965], ["O", "4f", 0.3199, 0.0497, 0.7787]], "relaxed_in": "r²SCAN+U (U = 1.7 eV on Mn)", "starting_structure": "a calculated one from the Materials Project"}, "values": {"electron_mass_mₑ": 1.4, "electron_masses_by_direction_mₑ": {"along b": 0.51, "along c": 4.7, "normal to the bc plane": "over 50"}, "electron_density_of_states_mass_mₑ": 3.0, "effective_density_of_conduction_states_at_300_K_per_cm3": 1.3e+20, "distance_to_the_next_conduction_band_of_its_spin_eV": 1.6, "hole_mass_mₑ": 3.8, "hole_masses_by_direction_mₑ": {"along c": 1.6, "along b": 6.1, "normal to the bc plane": 37}, "hole_density_of_states_mass_mₑ": 4.0, "effective_density_of_valence_states_at_300_K_per_cm3": 2e+20, "distance_to_the_next_valence_band_of_its_spin_eV": 0.03}, "ground_state": {"method": "r²SCAN+U", "program": "dft", "energy_above_hull_meV_per_atom": 14, "magnetic_order": "antiferromagnetic"}, "notes_on_the_results": {"notes": ["Electrons: 0.51 mₑ along b, 4.66 along c and 190 normal to the bc plane, with a harmonic mean of 1.38. Their density-of-states mass, with all bands and valleys, is 3.00 mₑ. At the edge's own wavevector, the next band of its spin lies 1.84 eV higher. Among the states within 0.1 eV of the edge, that vertical distance falls to about 1.60 eV.", "The gap of these bands, 0.97 eV, is well under HSE06's, 2.30, but HSE06 can overstate the gaps of such compounds, so either may be the nearer.", "The magnetic cell is twice as large as the crystal's primitive cell. That folds the bands, so the next band can be the same one, brought from another wavevector.", "The remaining notes are on the crystal's structure and ground state.", "Another structure of this formula, one from the Materials Project in space group P-1, lies 13 meV per atom below the crystal."], "on_the_method": {"known_error": "We have no test on magnets or on bands as narrow as its holes', whose masses depend strongly on the functional and the U, and whose real carriers often hop as small polarons."}}, "run_times": {"this_property": ["r²SCAN+U single point with band energies, 5 runs (40 atoms, 84 k-points, spin-polarised): from 53 s (bands at 38 k-points) to 4.1 min (bands at 320 k-points) on 16 vCPUs (AMD EPYC), summing to 14 min.", "BoltzTraP2, band interpolation and Boltzmann transport (40 atoms, 6 bands, 469 irreducible k-points): 4 s on 4 vCPUs (AMD EPYC).", "Together these used 3.7 vCPU-hours."]}}